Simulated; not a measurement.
{"material": "AgMg(110) on ZrO₂(111) (baddeleyite structure)", "family": "metal films on oxides and halides", "design": {"metal": "AgMg(110)", "substrate": "ZrO2(111)"}, "interface": "AgMg(110) on ZrO₂(111) (baddeleyite structure)", "metal_structure": "caesium chloride", "model": "A clean film on a clean face, at 0 K. It is strained to a common cell with at least six of its atoms to a layer, and never to a smaller one or a multiple of that, even where the two lattices match, so it usually meets the face at many different sites. The work of adhesion is the work to part them, or twice the metal's surface energy if that is less. The contact angle follows from it by the Young–Dupré equation.", "method": "r²SCAN+rVV10 with PAW at 450 eV, in the DFT code. The learned potential PET-MAD searched for the face's reconstruction and the film's placing, and DFT relaxed the lowest that it found, with the ceramic's lower half held and the film's outer layers rigid. There is no dipole correction. Each material's crystal and surface energy, and an insulator's band edges, were calculated once beforehand, and aren't among this design's timed runs.", "check_against_measurements": {"summary": "The work of adhesion was compared with published wetting, mostly read at second hand (Harding 1970, Ogino 1973, Li 1992, Gladkikh 2015, and others). Nearly all is of liquid drops, whose works were divided by 0.78, the median ratio of the liquids' measured tensions to the calculated surface energies. On 46 pairs, changes were 0.73 J/m² off, against 0.84 for predicting none, but changes of substrate alone were no better than predicting none, and Fe, Co and Ni on silica came out about 1 J/m² too low. So the least change is supported only for a change of metal. A single contact angle, fitted to all pairs, does better, at 0.60. Pairs that reacted in the laboratory were left out, though some are allowed here, such as Ti on MgO. The angle was not scored, and the height and the barrier are unchecked. Three pairs that were found later, on Y₂O₃ and BaTiO₃, were missed by 0.4 to 0.6 J/m², and leave those figures nearly as they are. Only 16 of the listed crystals were compared, so the rest are unchecked, as are films of Sb, Bi and compounds.", "properties": {"work of adhesion": {"bar": "missed, with an error in a change of 0.73 J/m² where at most 0.45 was allowed, and 73% of signs right where 80% were needed", "least_change_taken_as_resolved": "0.8 J/m²"}}, "failed": {"a work of adhesion's change between two substrates": "an error in a change of 0.68 J/m², against a bar of 0.45 and 0.60 for predicting no change"}}, "warnings": ["A barrier below about 1 eV may be no barrier at all, since r²SCAN's Fermi level stops near its own conduction edge, which lies up to 0.8 eV below HSE06's.", "The film is perfectly ordered, and none of its elements is let gather at a face. Its contact angle is only formal."], "work_of_adhesion_J_per_m2": 0.97, "work_to_part_J_per_m2": 0.97, "work_to_part_before_sides_relax_J_per_m2": 1.41, "work_to_part_by_PET_MAD_J_per_m2": 0.79, "contact_angle_degrees": 97, "metal_surface_energy_J_per_m2": 1.09, "ceramic_surface_energy_mean_of_both_faces_J_per_m2": 1.57, "first_layer_above_highest_ceramic_atom_angstrom": 1.59, "first_layer_to_nearest_ceramic_atom": {"Ag–O": {"least_angstrom": 2.34, "mean_angstrom": 2.92}, "Ag–Zr": {"least_angstrom": 3.19, "mean_angstrom": 3.36}, "Mg–O": {"least_angstrom": 2.0, "mean_angstrom": 2.17}, "Mg–Zr": {"least_angstrom": 3.04, "mean_angstrom": 3.27}}, "in_the_top_angstrom_of_a_cell_of_the_bare_face": "4 O and 1 Zr", "area_angstrom2": 148.3, "film_principal_strains": [0.0118, -0.0414], "angle_as_laid_between_film_shortest_in_plane_bond_and_face_shortest_repeat_degrees": 28.7, "k_mesh": [3, 2, 1], "electron_barrier_with_HSE06_edges_eV": 0.84, "ceramic_HSE06_gap_on_its_mesh_eV": 5.23, "barrier_range_over_the_middle_atoms_eV": 1.06, "barrier_definition": "The bulk's HSE06 conduction edge, lined up on the electrostatic potential at the slab's middle atoms, less the slab's r²SCAN+rVV10 Fermi level. The range is the span of those atoms' line-ups. That span is between single sites of a thin, relaxed slab, and isn't the mean's error. In 173 test designs the innermost atoms alone moved the mean by at most about 0.25 eV.", "bulk_HSE06_and_r2SCAN_edges_seconds_on_16_CPUs": 103, "crystals": ["ZrO₂ is indexed in P21/c, with a = 5.131 Å, b = 5.232 Å, c = 5.290 Å, β = 99.2°, as DFT relaxed it.", "AgMg is indexed in Pm-3m, with a = 3.288 Å, as DFT relaxed it. It started from the Crystallography Open Database's entry 1509456, which PET-MAD relaxed first."], "structure_relaxed_by_PET_MAD": {"cell_angstrom": [[4.184, 6.743, 0.0], [-17.8, 6.743, 0.0], [0.0, 0.0, 27.826]], "elements": ["O", "O", "O", "O", "O", "O", "O", "O", "O", "O", "O", "O", "Zr", "Zr", "Zr", "Zr", "Zr", "Zr", "Zr", "Zr", "Zr", "Zr", "Zr", "Zr", "O", "O", "O", "O", "O", "O", "O", "O", "O", "O", "O", "O", "O", "O", "O", "O", "O", "O", "O", "O", "O", "O", "O", "O", "Zr", "Zr", "Zr", "Zr", "Zr", "Zr", "Zr", "Zr", "Zr", "Zr", "Zr", "Zr", "O", "O", "O", "O", "O", "O", "O", "O", "O", "O", "O", "O", "O", "O", "O", "O", "O", "O", "O", "O", "O", "O", "O", "O", "Zr", "Zr", "Zr", "Zr", "Zr", "Zr", "Zr", "Zr", "Zr", "Zr", "Zr", "Zr", "O", "O", "O", "O", "O", "O", "O", "O", "O", "O", "O", "O", "Mg", "Mg", "Mg", "Mg", "Mg", "Mg", "Mg", "Mg", "Mg", "Mg", "Ag", "Ag", "Ag", "Ag", "Ag", "Ag", "Ag", "Ag", "Ag", "Ag", "Mg", "Mg", "Mg", "Mg", "Mg", "Mg", "Mg", "Mg", "Mg", "Mg", "Ag", "Ag", "Ag", "Ag", "Ag", "Ag", "Ag", "Ag", "Ag", "Ag", "Mg", "Mg", "Mg", "Mg", "Mg", "Mg", "Mg", "Mg", "Mg", "Mg", "Ag", "Ag", "Ag", "Ag", "Ag", "Ag", "Ag", "Ag", "Ag", "Ag", "Mg", "Mg", "Mg", "Mg", "Mg", "Mg", "Mg", "Mg", "Mg", "Mg", "Ag", "Ag", "Ag", "Ag", "Ag", "Ag", "Ag", "Ag", "Ag", "Ag"], "positions_angstrom": [[-7.151, 10.31, 5.5], [-14.479, 10.31, 5.5], [-4.007, 3.567, 5.5], [-11.547, 9.646, 5.769], [-1.075, 2.902, 5.769], [-4.219, 9.646, 5.769], [-13.649, 5.459, 5.839], [1.007, 5.459, 5.839], [-6.321, 5.459, 5.839], [-12.974, 13.013, 6.024], [-2.502, 6.27, 6.024], [-9.83, 6.27, 6.024], [-11.669, 5.273, 6.437], [2.987, 5.273, 6.437], [-4.341, 5.273, 6.437], [-11.223, 11.625, 6.503], [-0.751, 4.881, 6.503], [-8.079, 4.881, 6.503], [-6.126, 9.055, 6.693], [-13.454, 9.055, 6.693], [-2.982, 2.312, 6.693], [-10.111, 8.342, 6.773], [0.361, 1.599, 6.773], [-2.783, 8.342, 6.773], [-4.689, 7.441, 7.093], [-12.017, 7.441, 7.093], [-1.545, 0.697, 7.093], [-8.041, 8.318, 7.156], [-15.37, 8.318, 7.156], [-0.713, 8.318, 7.156], [-10.03, 4.116, 7.619], [-13.174, 10.86, 7.619], [-2.702, 4.116, 7.619], [-10.164, 10.214, 7.751], [0.308, 3.471, 7.751], [-7.02, 3.471, 7.751], [-15.19, 5.826, 8.326], [-0.534, 5.826, 8.326], [-7.862, 5.826, 8.326], [-12.206, 5.175, 8.499], [2.45, 5.175, 8.499], [-4.878, 5.175, 8.499], [-10.042, 7.689, 8.73], [0.43, 0.945, 8.73], [-2.714, 7.689, 8.73], [-6.108, 8.602, 8.908], [-13.436, 8.602, 8.908], [-2.964, 1.859, 8.908], [-8.02, 7.625, 9.282], [-15.348, 7.625, 9.282], [-0.692, 7.625, 9.282], [-4.595, 7.146, 9.359], [-11.923, 7.146, 9.359], [2.733, 7.146, 9.359], [-9.901, 11.188, 9.516], [0.571, 4.445, 9.516], [-6.757, 4.445, 9.516], [-6.454, 10.706, 9.636], [-13.799, 10.69, 9.591], [-3.291, 3.978, 9.64], [-8.315, 9.74, 10.021], [-15.666, 9.735, 9.987], [-5.172, 2.984, 10.009], [-11.786, 10.634, 10.154], [-1.305, 3.963, 10.241], [-8.647, 4.018, 10.276], [-13.77, 6.396, 10.404], [0.891, 6.4, 10.398], [-6.462, 6.421, 10.351], [-10.829, 5.76, 10.603], [-13.962, 12.499, 10.531], [-3.577, 5.748, 10.656], [-4.146, 8.207, 11.119], [-11.654, 8.123, 11.182], [-1.096, 1.391, 11.179], [-8.611, 7.517, 11.35], [-15.881, 7.517, 11.321], [-1.315, 7.451, 11.306], [-6.423, 9.844, 11.808], [-13.792, 9.999, 11.771], [-3.268, 3.288, 11.782], [-9.779, 10.884, 11.8], [0.678, 4.089, 11.849], [-6.639, 4.18, 11.837], [-11.744, 9.99, 12.124], [-1.237, 3.151, 12.23], [-8.576, 3.19, 12.241], [-8.342, 9.374, 12.296], [-15.673, 9.363, 12.196], [-5.183, 2.605, 12.161], [-3.212, 6.726, 12.428], [-10.556, 6.777, 12.375], [4.145, 6.627, 12.328], [-14.321, 6.243, 12.449], [0.328, 6.312, 12.423], [-7.072, 6.225, 12.325], [-11.992, 12.088, 12.618], [-1.435, 5.328, 12.924], [-8.945, 5.387, 12.917], [-12.288, 5.994, 13.038], [2.313, 6.164, 13.071], [-5.176, 6.607, 13.014], [-10.312, 8.802, 13.221], [0.398, 1.722, 13.234], [-2.808, 8.67, 13.177], [-7.594, 7.673, 13.687], [-14.671, 7.981, 13.571], [0.053, 8.059, 13.375], [-2.749, 8.843, 15.167], [-7.777, 11.742, 14.796], [-5.76, 7.564, 14.732], [-17.382, 16.89, 15.215], [-12.295, 14.498, 14.964], [-10.44, 9.984, 15.038], [-4.47, 12.921, 14.97], [-15.418, 12.871, 15.07], [-13.706, 8.904, 15.109], [-18.934, 11.691, 14.988], [-5.206, 10.193, 15.428], [-10.171, 12.716, 15.679], [-7.908, 9.188, 15.562], [-1.999, 11.485, 15.429], [-14.91, 15.774, 15.451], [-12.821, 11.57, 15.3], [-6.959, 14.158, 15.646], [-17.929, 14.17, 15.633], [-16.316, 10.402, 15.534], [-21.254, 12.903, 15.616], [-3.582, 10.902, 17.652], [-8.55, 13.584, 17.753], [-6.591, 9.558, 17.826], [-4.8, 5.43, 17.801], [-13.445, 16.29, 17.776], [-11.606, 12.201, 17.817], [-9.557, 8.16, 17.703], [-16.377, 14.911, 17.721], [-14.535, 10.927, 17.618], [-19.559, 13.578, 17.721], [-4.231, 8.167, 17.56], [-9.092, 10.874, 17.65], [-7.094, 6.887, 17.319], [-18.906, 16.221, 17.532], [-13.887, 13.645, 17.232], [-12.061, 9.506, 17.449], [-6.059, 12.198, 17.47], [-17.089, 12.245, 17.571], [-11.002, 14.946, 17.509], [-15.917, 17.646, 17.666], [-2.649, 8.854, 20.002], [-7.57, 11.551, 20.002], [-5.684, 7.505, 20.002], [-17.414, 16.946, 20.002], [-12.492, 14.248, 20.002], [-10.606, 10.202, 20.002], [-4.535, 12.9, 20.002], [-15.527, 12.9, 20.002], [-13.641, 8.854, 20.002], [-18.563, 11.551, 20.002], [-5.11, 10.202, 20.002], [-10.031, 12.9, 20.002], [-8.145, 8.854, 20.002], [-2.074, 11.551, 20.002], [-14.953, 15.597, 20.002], [-13.066, 11.551, 20.002], [-6.996, 14.248, 20.002], [-17.988, 14.248, 20.002], [-16.102, 10.202, 20.002], [-21.023, 12.9, 20.002], [-3.592, 10.877, 22.326], [-8.514, 13.574, 22.326], [-6.627, 9.528, 22.326], [-4.741, 5.482, 22.326], [-13.435, 16.271, 22.326], [-11.549, 12.225, 22.326], [-9.663, 8.179, 22.326], [-16.47, 14.923, 22.326], [-14.584, 10.877, 22.326], [-19.506, 13.574, 22.326], [-4.166, 8.179, 22.326], [-9.088, 10.877, 22.326], [-7.202, 6.831, 22.326], [-18.931, 16.271, 22.326], [-14.01, 13.574, 22.326], [-12.123, 9.528, 22.326], [-6.053, 12.225, 22.326], [-17.045, 12.225, 22.326], [-10.974, 14.923, 22.326], [-15.896, 17.62, 22.326]]}, "structure_relaxed_by_DFT": {"cell_angstrom": [[4.184, 6.743, 0.0], [-17.8, 6.743, 0.0], [0.0, 0.0, 27.826]], "elements": ["O", "O", "O", "O", "O", "O", "O", "O", "O", "O", "O", "O", "Zr", "Zr", "Zr", "Zr", "Zr", "Zr", "Zr", "Zr", "Zr", "Zr", "Zr", "Zr", "O", "O", "O", "O", "O", "O", "O", "O", "O", "O", "O", "O", "O", "O", "O", "O", "O", "O", "O", "O", "O", "O", "O", "O", "Zr", "Zr", "Zr", "Zr", "Zr", "Zr", "Zr", "Zr", "Zr", "Zr", "Zr", "Zr", "O", "O", "O", "O", "O", "O", "O", "O", "O", "O", "O", "O", "O", "O", "O", "O", "O", "O", "O", "O", "O", "O", "O", "O", "Zr", "Zr", "Zr", "Zr", "Zr", "Zr", "Zr", "Zr", "Zr", "Zr", "Zr", "Zr", "O", "O", "O", "O", "O", "O", "O", "O", "O", "O", "O", "O", "Mg", "Mg", "Mg", "Mg", "Mg", "Mg", "Mg", "Mg", "Mg", "Mg", "Ag", "Ag", "Ag", "Ag", "Ag", "Ag", "Ag", "Ag", "Ag", "Ag", "Mg", "Mg", "Mg", "Mg", "Mg", "Mg", "Mg", "Mg", "Mg", "Mg", "Ag", "Ag", "Ag", "Ag", "Ag", "Ag", "Ag", "Ag", "Ag", "Ag", "Mg", "Mg", "Mg", "Mg", "Mg", "Mg", "Mg", "Mg", "Mg", "Mg", "Ag", "Ag", "Ag", "Ag", "Ag", "Ag", "Ag", "Ag", "Ag", "Ag", "Mg", "Mg", "Mg", "Mg", "Mg", "Mg", "Mg", "Mg", "Mg", "Mg", "Ag", "Ag", "Ag", "Ag", "Ag", "Ag", "Ag", "Ag", "Ag", "Ag"], "positions_angstrom": [[-7.151, 10.31, 5.5], [-14.479, 10.31, 5.5], [-4.007, 3.567, 5.5], [-11.547, 9.646, 5.769], [-1.075, 2.902, 5.769], [-4.219, 9.646, 5.769], [-13.649, 5.459, 5.839], [1.007, 5.459, 5.839], [-6.321, 5.459, 5.839], [-12.974, 13.013, 6.024], [-2.502, 6.27, 6.024], [-9.83, 6.27, 6.024], [-11.669, 5.273, 6.437], [2.987, 5.273, 6.437], [-4.341, 5.273, 6.437], [-11.223, 11.625, 6.503], [-0.751, 4.881, 6.503], [-8.079, 4.881, 6.503], [-6.126, 9.055, 6.693], [-13.454, 9.055, 6.693], [-2.982, 2.312, 6.693], [-10.111, 8.342, 6.773], [0.361, 1.599, 6.773], [-2.783, 8.342, 6.773], [-4.689, 7.441, 7.093], [-12.017, 7.441, 7.093], [-1.545, 0.697, 7.093], [-8.041, 8.318, 7.156], [-15.37, 8.318, 7.156], [-0.713, 8.318, 7.156], [-10.03, 4.116, 7.619], [-13.174, 10.86, 7.619], [-2.702, 4.116, 7.619], [-10.164, 10.214, 7.751], [0.308, 3.471, 7.751], [-7.02, 3.471, 7.751], [-15.19, 5.826, 8.326], [-0.534, 5.826, 8.326], [-7.862, 5.826, 8.326], [-12.206, 5.175, 8.499], [2.45, 5.175, 8.499], [-4.878, 5.175, 8.499], [-10.042, 7.689, 8.73], [0.43, 0.945, 8.73], [-2.714, 7.689, 8.73], [-6.108, 8.602, 8.908], [-13.436, 8.602, 8.908], [-2.964, 1.859, 8.908], [-8.02, 7.625, 9.282], [-15.348, 7.625, 9.282], [-0.692, 7.625, 9.282], [-4.595, 7.146, 9.359], [-11.923, 7.146, 9.359], [2.733, 7.146, 9.359], [-9.901, 11.188, 9.516], [0.571, 4.445, 9.516], [-6.757, 4.445, 9.516], [-6.455, 10.701, 9.651], [-13.794, 10.688, 9.614], [-3.286, 3.975, 9.663], [-8.326, 9.729, 9.987], [-15.667, 9.741, 9.971], [-5.178, 2.984, 9.994], [-11.779, 10.626, 10.123], [-1.304, 3.983, 10.218], [-8.651, 4.012, 10.233], [-13.776, 6.396, 10.376], [0.888, 6.4, 10.378], [-6.458, 6.419, 10.336], [-10.832, 5.753, 10.585], [-13.967, 12.496, 10.518], [-3.592, 5.741, 10.648], [-4.138, 8.216, 11.074], [-11.65, 8.116, 11.162], [-1.085, 1.404, 11.136], [-8.597, 7.506, 11.322], [-15.87, 7.53, 11.298], [-1.308, 7.449, 11.285], [-6.426, 9.827, 11.756], [-13.773, 9.977, 11.729], [-3.253, 3.245, 11.74], [-9.772, 10.867, 11.761], [0.674, 4.085, 11.817], [-6.651, 4.172, 11.784], [-11.723, 9.985, 12.12], [-1.214, 3.146, 12.223], [-8.579, 3.19, 12.218], [-8.343, 9.356, 12.286], [-15.65, 9.37, 12.22], [-5.177, 2.618, 12.172], [-3.192, 6.73, 12.414], [-10.545, 6.757, 12.376], [4.164, 6.639, 12.312], [-14.315, 6.246, 12.442], [0.328, 6.306, 12.418], [-7.044, 6.22, 12.337], [-11.984, 12.08, 12.561], [-1.46, 5.321, 12.909], [-8.948, 5.361, 12.864], [-12.294, 5.989, 13.005], [2.311, 6.235, 13.033], [-5.159, 6.679, 12.993], [-10.28, 8.786, 13.184], [0.385, 1.733, 13.201], [-2.825, 8.673, 13.161], [-7.603, 7.68, 13.659], [-14.654, 7.964, 13.544], [0.043, 8.044, 13.362], [-2.752, 8.873, 15.153], [-7.789, 11.744, 14.782], [-5.766, 7.546, 14.751], [-17.406, 16.899, 15.168], [-12.374, 14.503, 15.0], [-10.495, 9.969, 15.058], [-4.476, 12.896, 14.956], [-15.435, 12.913, 15.032], [-13.693, 8.855, 15.108], [-18.897, 11.654, 14.984], [-5.254, 10.181, 15.39], [-10.23, 12.697, 15.621], [-7.95, 9.178, 15.544], [-2.006, 11.508, 15.372], [-14.962, 15.75, 15.468], [-12.898, 11.568, 15.282], [-6.967, 14.151, 15.621], [-17.97, 14.177, 15.608], [-16.248, 10.407, 15.46], [-21.207, 12.917, 15.591], [-3.604, 10.919, 17.621], [-8.587, 13.582, 17.71], [-6.612, 9.539, 17.803], [-4.812, 5.441, 17.763], [-13.444, 16.283, 17.726], [-11.639, 12.209, 17.788], [-9.556, 8.137, 17.69], [-16.42, 14.923, 17.712], [-14.549, 10.892, 17.623], [-19.557, 13.585, 17.714], [-4.242, 8.176, 17.52], [-9.108, 10.869, 17.612], [-7.101, 6.877, 17.291], [-18.935, 16.237, 17.524], [-13.965, 13.621, 17.282], [-12.052, 9.498, 17.496], [-6.097, 12.173, 17.441], [-17.077, 12.232, 17.528], [-11.026, 14.931, 17.509], [-15.926, 17.657, 17.649], [-2.66, 8.852, 19.976], [-7.582, 11.55, 19.976], [-5.696, 7.504, 19.976], [-17.425, 16.945, 19.976], [-12.503, 14.247, 19.976], [-10.617, 10.201, 19.976], [-4.546, 12.898, 19.976], [-15.539, 12.898, 19.976], [-13.652, 8.852, 19.976], [-18.574, 11.55, 19.976], [-5.121, 10.201, 19.977], [-10.043, 12.898, 19.977], [-8.156, 8.852, 19.977], [-2.086, 11.55, 19.977], [-14.964, 15.596, 19.977], [-13.078, 11.55, 19.977], [-7.007, 14.247, 19.977], [-18.0, 14.247, 19.977], [-16.113, 10.201, 19.977], [-21.035, 12.898, 19.977], [-3.603, 10.876, 22.301], [-8.525, 13.573, 22.301], [-6.639, 9.527, 22.301], [-4.752, 5.481, 22.301], [-13.446, 16.27, 22.301], [-11.56, 12.224, 22.301], [-9.674, 8.178, 22.301], [-16.482, 14.922, 22.301], [-14.596, 10.876, 22.301], [-19.517, 13.573, 22.301], [-4.178, 8.178, 22.301], [-9.1, 10.875, 22.301], [-7.213, 6.829, 22.301], [-18.943, 16.27, 22.301], [-14.021, 13.573, 22.301], [-12.135, 9.527, 22.301], [-6.064, 12.224, 22.301], [-17.056, 12.224, 22.301], [-10.986, 14.922, 22.301], [-15.907, 17.619, 22.301]]}, "notes_on_the_results": {"warnings": ["The ceramic's highest atom, from which the height is taken, is one O that stands 0.28 Å higher than the top of the bare face. It needn't have risen alone."]}, "run_times": ["search of a film's placings with PET-MAD (188 atoms): 241 s on 16 vCPUs (AMD EPYC).", "r²SCAN+rVV10 relaxation of a slab, 5 runs (80 to 188 atoms): 40 to 545 s each on 16 vCPUs (AMD EPYC, Intel Xeon).", "r²SCAN+rVV10 levels of a slab (188 atoms): 290 s on 16 vCPUs (Intel Xeon)."]}